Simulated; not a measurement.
{"formula": "FeAlBr6", "space_group": "Cm", "property": "relaxed structure and formation energy", "method": {"name": "r²SCAN+U+rVV10 (U = 2.5 eV on Fe)", "program": "dft", "known_error": "On oxides and halides with a U in our tests, it missed measured formation enthalpies by 0.03 eV per atom and volumes by 2% on average. Its competing phases and elements may have used any of our builds. Put on one zero, their energies agreed within 0.13 meV per atom in nine of ten, but about one magnetic run in fifty ended in another state."}, "notes": ["The hull is built from a list of measured and predicted phases of these elements, in the same method. Most of those were relaxed by a learned potential and then loosely by DFT, which in a few left the potential's cell as it was.", "The energies of the metals with a U, and of O₂, F₂ and Cl₂, each have a shift that is fitted to measured formation enthalpies.", "A label such as Br1 counts that element's sites, in the structure's order.", "The formation energy is relative to Fe's fitted energy, fcc Al and solid Br₂.", "Our list of phases has no other structure of this formula, so none was compared.", "Its gap is called direct or indirect in the zone of the magnetic cell, which is twice as large as the crystal's primitive cell and folds its bands.", "In our tests on five chlorides and bromides, the gap in r²SCAN with a U was up to 1.5 eV too narrow.", "r²SCAN+U+rVV10 can choose the wrong magnetic order, or give one to a crystal that really has none."], "values": {"formation_energy_eV_per_atom": -0.891, "energy_above_hull_meV_per_atom": 61, "band_gap_eV": 1.96, "gap_is_direct": false, "least_direct_gap_eV": 1.98, "density_g_per_cm3": 3.45, "volume_Å3_per_atom": 33.79, "magnetic_order": "antiferromagnetic", "kind_of_order_is_decided_in_this_method": true, "net_moment_μB_per_formula_unit": 0.0, "dimensions_of_bonding": 0, "is_polar": true, "nearest_neighbours_Å": {"Al–Br": 2.24, "Fe–Br": 2.27}, "neighbours": {"Fe": "4 Br (1 at 2.27, 1 at 2.29 and 2 at 2.48 Å) [FeBr₄ tetrahedron, angles 91 to 118°]", "Al": "4 Br (1 at 2.24, 1 at 2.26 and 2 at 2.41 Å) [AlBr₄ tetrahedron, angles 95 to 119°]", "Br1 and Br2": "1 Al at 2.24 to 2.26 Å", "Br3 and Br4": "1 Fe at 2.27 to 2.29 Å", "Br5": "1 Al at 2.41 Å and 1 Fe at 2.48 Å (Al–Br–Fe 87°)"}, "shortest_distances_of_other_pairs_Å": {"Fe–Al": 3.36}, "lowest_mixture_of_other_formulas": [{"formula": "AlBr3", "space_group": "C2/m", "share_of_atoms": 0.5, "formation_energy_eV_per_atom": -1.246, "structure_is_by_analogy": true}, {"formula": "FeBr3", "space_group": "R-3", "share_of_atoms": 0.5, "formation_energy_eV_per_atom": -0.658, "structure_is_from": "the Materials Project"}], "energy_above_that_mixture_meV_per_atom": 61}, "structure": {"cell": {"a": 12.579, "b": 7.284, "c": 7.21, "beta": 125.06}, "sites": [["Fe", "2a", 0, 0, 0], ["Al", "2a", 0.3069, 0, 0.1481], ["Br", "2a", 0.3464, 0, 0.8799], ["Br", "2a", 0.4754, 0, 0.5137], ["Br", "2a", 0.8219, 0, 0.6352], ["Br", "2a", 0.9689, 0, 0.2835], ["Br", "4b", 0.1572, 0.2432, 0.0712]], "relaxed_in": "r²SCAN+U+rVV10 (U = 2.5 eV on Fe)", "before_relaxation": {"source": "a guess, made by putting other elements into another crystal's structure, and relaxing or resizing it with learned potentials", "space_group": "Cm", "cell": {"a": 12.723, "b": 7.707, "c": 7.604, "beta": 124.88}, "sites": [["Fe", "2a", 0, 0, 0], ["Al", "2a", 0.2995, 0, 0.1507], ["Br", "2a", 0.3639, 0, 0.9298], ["Br", "2a", 0.4497, 0, 0.5055], ["Br", "2a", 0.8221, 0, 0.6601], ["Br", "2a", 0.9716, 0, 0.2701], ["Br", "4b", 0.1497, 0.2311, 0.0512]]}}, "notes_on_the_results": {"notes": ["DFT reaches this structure both by itself and after a learned potential has taken the relaxation's first steps. No distortion of lower symmetry was looked for, except any that an order of spins or orbitals brings, so the crystal may be unstable against one.", "Through its 4 Br, Fe shares an edge with 1 Al. Through its 4 Br, Al shares an edge with 1 Fe.", "The strongest bonds, judged by their lengths, form separate FeAlBr₆ groups, and the shortest contact between those is Br–Br at 3.74 Å.", "The AlBr₃ in the mixture lies 26 meV per atom below a measured form, which is in space group P2_1/c (COD 1557154).", "Occupations of the d shells' natural orbitals, out of 1 for each spin, with U = 2.5 eV on Fe: Fe, majority 1.00 × 4, 0.99 and minority 0.29, 0.27, 0.26, 0.17, 0.07."]}, "run_times": {"relaxation_and_ground_state": ["The learned potential PET-OMat, first guess at the structure, which DFT may not use (8 atoms): 9 s on 4 vCPUs (AMD EPYC).", "r²SCAN+U+rVV10 single point, 12 runs: from 10 s (8 atoms, 24 k-points, light settings) to 19 s (8 atoms, 3×3×3 k-mesh, spin-polarised) on 4 vCPUs (Intel Xeon), summing to 3.0 min.", "r²SCAN+U+rVV10 single point, 2 runs (16 atoms, spin-polarised, light settings): 5 s (18 k-points) and 10 s (16 k-points) on 16 vCPUs.", "r²SCAN+U+rVV10 relaxation, 6 runs (spin-polarised): from 10 s (8 atoms, 48 k-points, 2 steps) to 39 s (16 atoms, 72 k-points, 5 steps) on 16 vCPUs (Intel Xeon), summing to 1.9 min.", "r²SCAN+U+rVV10 single point with band energies, 2 runs (16 atoms, 72 k-points, spin-polarised): 33 s (bands at 20 k-points) and 62 s (bands at 54 k-points) on 16 vCPUs (Intel Xeon).", "Together these used 71 vCPU-minutes."]}}